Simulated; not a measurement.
{"fragment": "Ru(Me-amd)2(CO)", "formula": "RuC9H18N4O", "abbreviations": {"Me-amd": "N,N'-dimethylacetamidinate, C4H9N2"}, "face": "Ru(10-15)", "about": "Part of a network of reactions for the thermal atomic layer deposition of Ru on itself. The slab was cut from the crystal at rev-vdW-DF2's lattice (a = 2.711, c = 4.276 Å), and is 7.2 Å thick, with its lowest 50% of atoms held. It has narrow (0001) terraces, between steps of both close-packed sorts. In rev-vdW-DF2's tests of this slab with Cl, CO and an adatom, a finer k-mesh than the energies' moved an energy of adsorption by up to 0.01 eV (0.6%), a wider cell (where the site was the same) by 0.01 eV (0.6%), and more held layers by 0.13 eV (7.0%), where the percentages are of those energies' mean size.", "method": "Plane-wave PAW DFT. rev-vdW-DF2 made the structures and vibrations, from starts that learned potentials proposed, and r²SCAN+rVV10, optB88-vdW and RPBE are single points on those structures. optB88-vdW is close kin to rev-vdW-DF2, so their agreement shows little, and RPBE has no dispersion, so it binds large fragments too weakly. A star marks what is adsorbed. Each fragment is alone in its cell on a clean face, where a film that grows is crowded and rough. Energies are electronic, with no zero-point energy unless they say so. The slab is Ru100, with its lowest 50 atoms held, in a cell of 1.69 nm² by 25 Å, with a dipole correction. Its k-mesh is 2×2 shifted for structures and 2×2 shifted for energies, which are extrapolated from a Gaussian smearing of 0.2 eV. Each energy had a search for lower electronic states. rev-vdW-DF2's also tested for a magnet, and the other methods have spin only where it found one. Free molecules and solids were relaxed in rev-vdW-DF2 too, in cells and meshes of their own, and each method has one cutoff for them and the slab. Atoms count as bonded within 1.22 times the sum of their covalent radii plus 0.1 Å, and hollows of different stacking aren't told apart. Wavenumbers are with the slab held still, so by the reduced mass the stretch of a bond to one of its atoms is too low, by up to about half where that atom is much the lighter.", "search": "The learned potential PET-MAD relaxed 112 starts, which were made by docking it at random sites. It then tried 96 changes to the lowest. Another learned potential relaxed 144 more starts. DFT relaxed 3 of the proposed structures.", "known_errors": ["Against 9 binding energies of H, O and small molecules on Ru, Rh and Ir, derived from measurements, the mean absolute error was 0.33 eV (29% of the mean size) in rev-vdW-DF2, 0.49 (43%) in r²SCAN+rVV10, 0.33 (29%) in optB88-vdW and 0.29 (25%) in RPBE. In rev-vdW-DF2, all of them were too strong. RPBE's error is mostly that of NH₃ and two alkanes, which it binds too weakly or not at all. In rev-vdW-DF2, 7 differences between them of over 0.2 eV (0.61 on average) were 25% off, and 100% had the right sign. So rev-vdW-DF2 missed our pass mark (0.2 eV and 25%, with differences under 50% off and 85% right in sign). Trends between faces are barely tested. No measured case had a halogen, a precursor or a large ligand, or was on Mo or a compound.", "In all 26 whole reactions that were checked against tabulated enthalpies (of metal halides, carbonyls and RuO₄), all four methods put the way from the gaseous precursor to the film too far uphill, by a mean 1.6 to 1.9 eV a molecule (47% to 57% of the mean size). Their spread doesn't show this error, and how it's shared among the steps is unknown.", "A random 75 early fragments were searched again, about three times as hard and from another seed. In rev-vdW-DF2 that found a state over 0.1 eV lower (3% of a mean formation energy) in 6 of them, by at most 0.8 eV. The larger ones among them had had about 50 to 65 starts on PET-MAD, where later ones have 112."], "first_starts_that_became_something_else_on_PET-MAD": {"Ru(Me-amd)2* + CO*": 6, "Ru(Me-amd)(CO)* + Me-amd*": 2, "Ru(CH3NC(CH3)N(CH3)CO)(Me-amd)*": 1}, "formation_energy_eV": {"reaction": "Ru(solid) + 9 CH4(g) + 4 NH3(g) + H2O(g) → Ru(Me-amd)2(CO)* + 16 H2(g)", "rev-vdW-DF2": 5.83, "r²SCAN+rVV10": 6.71, "optB88-vdW": 5.46, "RPBE": 10.89, "range": "5.43 eV, 75% of their mean size (1.25 eV without RPBE)", "signs": "agree"}, "in_rev-vdW-DF2": {"bonded": "Ru to 5 Ru; N to 2 Ru; N to 1 Ru (×2); C to 1 Ru", "bonds_to_the_slab_Å": {"Ru1–Ru(s)": [2.59, 2.62, 2.66, 2.66, 2.75], "N6–Ru(s)": [2.1, 2.2], "N21–Ru(s)": [2.08], "N27–Ru(s)": [2.1], "C32–Ru(s)": [2.05]}, "own_bonds_Å": {"C2–N6": 1.49, "N6–C7": 1.41, "C7–C8": 1.51, "Ru1–N12": 2.2, "C7–N12": 1.31, "N12–C13": 1.47, "Ru1–N21": 2.31, "C17–N21": 1.48, "N21–C22": 1.39, "C22–C23": 1.5, "C22–N27": 1.32, "N27–C28": 1.47, "Ru1–C32": 2.0, "C32–O33": 1.21}, "bader_charge_e": -0.81, "bader_charges_e": {"Ru1": 0.46, "C2": 0.3, "N6": -1.03, "C7": 0.95, "C8": 0.01, "N12": -1.09, "C13": 0.3, "C17": 0.31, "N21": -1.03, "C22": 0.97, "C23": 0.02, "N27": -1.1, "C28": 0.31, "C32": 0.58, "O33": -1.14}, "work_function_eV": {"clean": 4.87, "with_it": 3.77}, "d_band_centre_of_the_bonded_atoms_when_clean_eV": -1.41, "largest_move_of_a_slab_atom_Å": 0.1, "wavenumbers_cm-1": "60 61 71 84 91 99 114 116 122 130 140 148 152 168 171 177 189 198 208 226 228 229 246 256 261 325 328 363 376 382 383 389 415 443 536 539 558 559 625 629 794 806 942 953 984 987 1007 1010 1058 1063 1072 1076 1083 1085 1093 1099 1126 1128 1240 1272 1344 1346 1368 1376 1387 1391 1393 1402 1405 1417 1417 1420 1422 1429 1436 1442 1444 1463 1493 1521 1581 2862 2877 2904 2906 2921 2934 2941 2964 2965 2976 2993 2998 3002 3014 3033 3049 3052 3061", "poses_and_their_eV_above_it_on_the_structures_mesh": [["Ru to 5 Ru; N to 2 Ru; N to 1 Ru (×2); C to 1 Ru", 0.0], ["Ru to 5 Ru; N to 1 Ru (×3); N to 2 Ru; C to 1 Ru (×2)", 0.36]], "structure_Å": "Ru1 0.00 0.00 0.70; C2 4.13 -1.00 2.54; H3 4.90 -0.45 1.99; H4 4.60 -1.90 2.99; H5 3.74 -0.37 3.36; N6 3.04 -1.36 1.60; C7 1.95 -1.98 2.24; C8 2.26 -3.24 3.03; H9 3.28 -3.57 2.81; H10 1.58 -4.04 2.72; H11 2.15 -3.09 4.11; N12 0.75 -1.48 2.15; C13 -0.31 -2.18 2.89; H14 0.06 -2.68 3.79; H15 -1.08 -1.46 3.18; H16 -0.79 -2.94 2.23; C17 1.60 1.68 2.91; H18 2.47 1.19 2.44; H19 1.22 1.02 3.71; H20 1.93 2.63 3.35; N21 0.60 1.92 1.85; C22 -0.48 2.68 2.31; C23 -1.20 2.22 3.54; H24 -0.85 1.23 3.85; H25 -1.06 2.93 4.38; H26 -2.28 2.15 3.34; N27 -0.84 3.77 1.66; C28 -2.02 4.49 2.18; H29 -2.94 3.92 1.99; H30 -2.12 5.44 1.63; H31 -1.92 4.70 3.25; C32 -1.92 -0.27 1.18; O33 -2.80 -0.14 2.01; Ru(s) -0.71 1.18 -1.52; Ru(s) 0.61 -1.27 -1.47; Ru(s) -1.98 -1.12 -0.68; Ru(s) 1.26 2.20 -0.10; Ru(s) 2.62 -0.22 -0.12; Ru(s) 3.83 -2.50 -0.11; Ru(s) 0.02 4.55 -0.09"}, "doubts": ["Some of these results are doubtful; see the notes after them."], "notes_on_the_results": {"doubts": ["In DFT 1 of its 3 starts didn't stay whole, and the lowest of those became Ru(Me-amd)(CO)* + Me-amd*, so this minimum may be a high and short-lived one, whose energy is no guide to how strongly the face binds it."]}, "run_times": ["a search for a fragment's poses with the learned potential PET-MAD (133 atoms): 1,990 s on 16 vCPUs (AMD EPYC).", "relaxations with a learned potential, and not DFT (133 atoms): 42 s on one shared H100.", "rev-vdW-DF2 relaxation of a slab, 4 runs (100 to 133 atoms): 60 to 774 s each on 16 vCPUs (AMD EPYC).", "rev-vdW-DF2 single point on a slab, with a search for lower electronic states, 3 runs (100 to 133 atoms): 44 to 1,204 s each on 16 vCPUs (AMD EPYC, Intel Xeon).", "r²SCAN+rVV10 single point on a slab, with a search for lower electronic states, 2 runs (100 to 133 atoms): 226 to 557 s each on 16 vCPUs (AMD EPYC, Intel Xeon).", "optB88-vdW single point on a slab, with a search for lower electronic states, 2 runs (100 to 133 atoms): 54 to 97 s each on 16 vCPUs (AMD EPYC, Intel Xeon).", "RPBE single point on a slab, with a search for lower electronic states, 2 runs (100 to 133 atoms): 59 to 61 s each on 16 vCPUs (AMD EPYC, Intel Xeon).", "rev-vdW-DF2 force constants of an adsorbate by finite differences in the DFT code, 6 runs (133 atoms): 1,127 to 2,772 s each on 16 vCPUs (AMD EPYC, Intel Xeon)."]}